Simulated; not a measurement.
{"formula": "NaLaMgH6", "space_group": "P3", "property": "relaxed structure and formation energy", "method": {"name": "r²SCAN", "program": "dft", "known_error": "On compounds other than oxides and halides in our tests, it missed measured formation enthalpies by 0.06 eV per atom and volumes by 1.6% on average. Its competing phases and elements may have used any of our builds. Put on one zero, their energies agreed within 0.13 meV per atom in nine of ten, but about one magnetic run in fifty ended in another state."}, "notes": ["A learned potential took the relaxation's first steps, and DFT finished it. No distortion of lower symmetry was looked for, except any that an order of spins or orbitals brings, so the crystal may be unstable against one.", "The hull is built from a list of measured and predicted phases of these elements, in the same method. Most of those were relaxed by a learned potential and then loosely by DFT, which in a few left the potential's cell as it was.", "The formation energy leaves out zero-point energy, which matters with so much hydrogen.", "A label such as H1 counts that element's sites, in the structure's order.", "The formation energy is relative to bcc Na, double hcp La, hcp Mg and H₂ molecules.", "Our list of phases has no other structure of this formula, so none was compared.", "The gap in r²SCAN is typically 20 to 30% too narrow, by our tests."], "values": {"formation_energy_eV_per_atom": -0.446, "energy_above_hull_meV_per_atom": 24, "cohesive_energy_eV_per_atom": 2.75, "band_gap_eV": 3.42, "gap_is_direct": false, "least_direct_gap_eV": 3.66, "density_g_per_cm3": 3.2, "volume_Å3_per_atom": 11.08, "magnetic_order": "none", "dimensions_of_bonding": 3, "is_polar": true, "nearest_neighbours_Å": {"Mg–H": 1.94, "Na–H": 2.36, "La–H": 2.39}, "neighbours": {"Na": "9 H (3 at 2.36, 3 at 2.53 and 3 at 2.55 Å)", "La": "9 H (3 at 2.39, 3 at 2.41 and 3 at 2.42 Å)", "Mg": "6 H (3 at 1.94 and 3 at 1.97 Å) [MgH₆ octahedron, angles 81 to 107°]", "H1": "1 Mg at 1.94 Å, 1 Na at 2.36 Å and 2 La at 2.41 and 2.42 Å", "H2": "1 Mg at 1.97 Å, 1 La at 2.39 Å and 2 Na at 2.53 and 2.55 Å"}, "shortest_distances_of_other_pairs_Å": {"Na–Mg": 3.21, "La–Mg": 3.36, "Na–La": 3.64, "Na–Na": 3.97, "La–La": 3.97, "Mg–Mg": 3.97}, "lowest_mixture_of_other_formulas": [{"formula": "NaMgH3", "space_group": "Pnma", "share_of_atoms": 0.556, "formation_energy_eV_per_atom": -0.299, "structure_is_from": "the Materials Project"}, {"formula": "LaH3", "space_group": "P6_3cm", "share_of_atoms": 0.444, "formation_energy_eV_per_atom": -0.683, "structure_is_by_analogy": true}], "energy_above_that_mixture_meV_per_atom": 24}, "structure": {"cell": {"a": 5.387, "c": 3.968}, "sites": [["Na", "1a", 0, 0, 0], ["La", "1b", "1/3", "2/3", 0.4764], ["Mg", "1c", "2/3", "1/3", 0.7969], ["H", "3d", 0.0463, 0.4586, 0.975], ["H", "3d", 0.3339, 0.2243, 0.5032]], "relaxed_in": "r²SCAN", "before_relaxation": {"source": "a calculated one, made by putting other elements into a structure from the Materials Project or the Crystallography Open Database and relaxing it with the learned potential PET-OMat", "space_group": "P3", "cell": {"a": 5.408, "c": 3.984}, "sites": [["Na", "1a", 0, 0, 0], ["La", "1b", "1/3", "2/3", 0.4751], ["Mg", "1c", "2/3", "1/3", 0.7917], ["H", "3d", 0.0481, 0.4611, 0.9739], ["H", "3d", 0.3337, 0.2264, 0.4998]]}}, "notes_on_the_results": {"notes": ["Through its 9 H, Na shares faces with 2 Na, edges with 6 La and 3 Mg, and corners with 3 Mg. Through its 9 H, La shares faces with 2 La, edges with 6 Na and 3 Mg, and corners with 3 Mg. Through its 6 H, Mg shares edges with 3 Na and 3 La, and corners with 3 Na and 3 La.", "No moments survive from a start with parallel spins.", "The band gap is indirect, from a point near k = (0.33, 0.33, 0.01) to a point near k = (0.01, 0.48, 0.45). The least direct gap lies at Γ. Here k is in the reciprocal axes of the conventional cell."]}, "run_times": {"relaxation_and_ground_state": ["r²SCAN single point (9 atoms, 96 k-points, spin-polarised): 13 s on 4 vCPUs (Intel Xeon Platinum 8259CL).", "r²SCAN single point (9 atoms, 384 k-points): 5 s on 16 vCPUs (Intel Xeon).", "r²SCAN relaxation (9 atoms, 96 k-points, 6 steps): 9 s on 4 vCPUs (Intel Xeon 6975P-C).", "r²SCAN single point with band energies, 3 runs (9 atoms, 96 k-points): from 4 s (bands at 19 k-points) to 15 s (bands at 103 k-points) on 4 vCPUs, summing to 26 s.", "Together these used 4.5 vCPU-minutes."]}}